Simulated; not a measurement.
{"title": "BH* → B* + H*, bridging the two atoms of one dimer (Ge and Ge) on Ge(001)-2×1", "sort": "decomposition of an adsorbed fragment", "process": "epitaxy on Ge from the vapour, or its doping, pretreatment or contamination", "equation": "BH* → B* + H*", "surface": "Ge(001)-2×1: rows of dimers, eight to a cell. It is clean but for the reacting site. The site is the two atoms of one dimer (Ge and Ge), which the group bridges. In the equation, * marks a group on the surface.", "series": [{"series": "decomposition of an adsorbed fragment, as the reaction changes (crystal: Ge; face: (001)-2×1; cover of the other sites: none; bridging the two atoms of one dimer (Ge and Ge))", "what_changes": "the reaction", "here": "BH* → B* + H*"}, {"series": "decomposition of an adsorbed fragment, as the crystal changes (reaction: BH* → B* + H*; face: (001)-2×1; cover of the other sites: none; site: the two atoms of one dimer, bridged)", "what_changes": "the crystal", "here": "Ge, bridging the two atoms of one dimer (Ge and Ge)"}, {"series": "decomposition of an adsorbed fragment, as the site changes (reaction: BH* → B* + H*; crystal: Ge; face: (001)-2×1; cover of the other sites: none)", "what_changes": "the site", "here": "bridging the two atoms of one dimer (Ge and Ge)"}], "method": {"slab": "The slab has 7 atomic layers, and was built at the bulk's r²SCAN+rVV10 lattice constants. Its lowest two layers are held, as is the underside's ending of H. The top's reconstruction and cover were chosen, and weren't tested against others. For this record DFT relaxed all but the 64 held atoms of the slab's 146 (BGe₁₁₂H₃₃), in a periodic cell of 16.00 by 16.00 Å at 90° (2.56 nm²) that is 25 Å high.", "dft": "Plane-wave PAW DFT in our DFT code, with a cutoff of 510 eV (around which the plane waves fade out), the single k-point (0.25, 0.25), Gaussian smearing of 0.02 eV and a dipole correction. Structures were converged on r²SCAN+rVV10's own forces, to 0.03 eV/Å unless a doubt says otherwise, by our optimiser, in which a learned potential only chooses the next point. Each energy is then a single point with a search for lower electronic states, magnetic ones included. The values in HSE06-D3(BJ), rev-vdW-DF2 and RPBE are such single points on r²SCAN+rVV10's structures, and not those methods' own minima or saddles. RPBE has no dispersion term, so can put a state that dispersion binds, as it does a large adsorbed molecule, far too high.", "search": "Paths were searched with the potential PET-MAD (PET-MAD-S 1.6, learned from r²SCAN without spin), with D3(BJ) added. From 4 choices of reacting atoms it relaxed 112 poses with the bonds half made, tried to climb from 5 of them to saddles, and drove the bonds from 10 other starts, and found 11 paths, repeats included. 2 of the lowest paths were then tried in DFT. The record gives one that runs downhill from the gas if there is one, and otherwise the lowest, preferring those without side reactions. Each saddle has a negative curvature in DFT, and was followed down on both sides. A lower path, or another reaction altogether, may exist.", "zero_point_terms": "They are harmonic, from the vibrations of 8 atoms at and around the reacting bonds, with all the others held. Each is for r²SCAN+rVV10's own states, and needn't suit a method whose value is between others. ", "warnings": "The optimiser's points go through the program's interface for dynamics, which can warn of a trajectory's energy whenever the search jumps to an unrelated structure. A real change of electronic state at a given structure shows against its single point, and is then listed as a doubt."}, "known_errors": ["This sort of step missed our check against measurements. Against a barrier that we estimated from the measured lifetime of SiH₃ on Si(001) and an assumed prefactor, with zero-point terms added and the lowest of our mechanisms, r²SCAN+rVV10 was 0.34 eV too low (36% of its size). On the same structures the error was 0.34 eV (37%) in HSE06-D3(BJ), 0.53 eV (56%) in rev-vdW-DF2, 0.40 eV (43%) in RPBE.", "In 94 random steps of this kind, a second search with two to four times the tries found a path more than 0.1 eV lower, or one with no barrier, in 6, where barriers averaged 1.0 eV. Six slower ones hadn't ended, and neither search can find a mechanism that wasn't among its routes.", "On our structures, mostly of non-metals, VASP's single points repeated 133 of r²SCAN+rVV10's barriers to 0.008 eV on average (1% of their mean size), and 159 reaction energies to 0.012 eV (1%). A finer k-mesh moved such values by under 0.01 eV on average (under 1%), and by 0.17 eV at most.", "Energies are electronic ones, extrapolated to no smearing, with no zero-point, thermal or entropy terms and no spin–orbit coupling. They hold for this slab and coverage, and the slab's size wasn't varied for this case."], "reacting_bonds": {"site_and_mechanism": "the group's H moves to a surface Ge atom that is two bonds from its site", "bonds_to_form": ["H146–Ge7"], "bonds_to_break": ["B145–H146"]}, "outcome": "One saddle was found on the path.", "values": [{"quantity": "barrier", "definition": "The energy of the saddle less that of the surface before the step.", "eV": {"r²SCAN+rVV10": 1.9, "HSE06-D3(BJ)": 1.92, "rev-vdW-DF2": 1.64, "RPBE": 1.69}, "agreement": "The slab's 3 methods with dispersion span 0.28 eV, or 15% of r²SCAN+rVV10's value.", "zero_point_term_to_add_eV": {"r²SCAN+rVV10": -0.12}}, {"quantity": "reverse barrier", "definition": "The energy of the saddle less that of the path's end.", "eV": {"r²SCAN+rVV10": 1.55, "HSE06-D3(BJ)": 1.61, "rev-vdW-DF2": 1.37, "RPBE": 1.42}, "agreement": "The slab's 3 methods with dispersion span 0.24 eV, or 15% of r²SCAN+rVV10's value.", "zero_point_term_to_add_eV": {"r²SCAN+rVV10": -0.07}}, {"quantity": "reaction energy", "definition": "The energy of the path's end less that of the surface before the step. It's negative where the step releases energy. The product is the minimum in which this path ends, and may not be the lowest.", "eV": {"r²SCAN+rVV10": 0.35, "HSE06-D3(BJ)": 0.31, "rev-vdW-DF2": 0.28, "RPBE": 0.27}, "agreement": "The slab's 3 methods with dispersion agree on the sign, and span 0.07 eV, or 20% of r²SCAN+rVV10's value. RPBE, without dispersion, has the same sign as r²SCAN+rVV10.", "zero_point_term_to_add_eV": {"r²SCAN+rVV10": -0.05}}], "rate_constants": {"about": "log₁₀ of rates in s⁻¹ over one saddle at one site, by harmonic transition-state theory. Each takes its method's energies, and r²SCAN+rVV10's quantum vibrations of the atoms that the zero-point terms cover, with those under 50 cm⁻¹ raised to that. The spread is that of the methods with dispersion. It isn't the whole error, since tunnelling, other paths, anharmonic motion and the other atoms' entropy are left out. None is given where a barrier is too low for the theory, or from a molecule that the method binds by under 3kT. They haven't been checked against measurements, and aren't rates of growth or etching.", "tables": [{"of": "From the surface before the step over the saddle.", "rates": [{"celsius": 300, "log10_per_second": {"r²SCAN+rVV10": -2.6, "HSE06-D3(BJ)": -2.8, "rev-vdW-DF2": -0.4, "RPBE": -0.8}, "spread_in_decades": 2.4}, {"celsius": 400, "log10_per_second": {"r²SCAN+rVV10": -0.2, "HSE06-D3(BJ)": -0.4, "rev-vdW-DF2": 1.7, "RPBE": 1.3}, "spread_in_decades": 2.1}, {"celsius": 500, "log10_per_second": {"r²SCAN+rVV10": 1.6, "HSE06-D3(BJ)": 1.4, "rev-vdW-DF2": 3.2, "RPBE": 2.9}, "spread_in_decades": 1.8}]}, {"of": "Backwards from the path's end over the saddle. ", "rates": [{"celsius": 300, "log10_per_second": {"r²SCAN+rVV10": -0.1, "HSE06-D3(BJ)": -0.6, "rev-vdW-DF2": 1.5, "RPBE": 1.0}, "spread_in_decades": 2.1}, {"celsius": 400, "log10_per_second": {"r²SCAN+rVV10": 1.9, "HSE06-D3(BJ)": 1.4, "rev-vdW-DF2": 3.2, "RPBE": 2.8}, "spread_in_decades": 1.8}, {"celsius": 500, "log10_per_second": {"r²SCAN+rVV10": 3.4, "HSE06-D3(BJ)": 2.9, "rev-vdW-DF2": 4.5, "RPBE": 4.2}, "spread_in_decades": 1.6}]}]}, "notes": ["A separate search over sites and conformers found no product of this equation alone that lies more than 0.05 eV below this path's."], "states": {"about": "All of these are r²SCAN+rVV10's, unless a key names another method. An atom's number is its place in the cell, and a bonded neighbour is any atom within about 1.3 times the sum of the covalent radii, which at a saddle can be a mere contact. Energies count from the surface before the step, with any arriving gas far away. An imaginary wavenumber is from DFT's curvature along a direction that the optimiser's model gave, so its size is a lower limit. Stiff vibrations are the harmonic ones above 1300 cm⁻¹, of the atoms around the reacting bonds alone. Bader's charges are left out where their basins were doubtful, and on a slab with covalent bonds between like atoms, where their signs can mislead. Löwdin's are on another scale, and are too positive by the electrons that their orbitals miss, as their mean shows. A slab's gap and edges are those of the whole thin slab at its k-points, surface states and underside included, so they aren't the material's own. Those points omit Γ, so they can overstate even the slab's gap, and serve only to compare states. The dipole is the whole cell's, and is positive where its positive end is on top.", "in_order": [{"state": "the surface before the step", "is": "a minimum", "energy_eV": 0.0, "lengths_Å": {"H146–Ge7": 3.48, "B145–H146": 1.19}, "stiff_vibrations_per_cm": [2631], "bonded_neighbours_Å": {"Ge7": "Ge19 2.44, Ge23 2.45, Ge8 2.52", "B145": "H146 1.19, Ge12 1.96, Ge11 1.99", "H146": "B145 1.19"}, "loewdin_charges_e": {"Ge7": 0.21, "B145": -0.38, "H146": 0.09, "mean of all atoms": 0.03}, "gap_eV": {"r²SCAN+rVV10": 0.64, "HSE06-D3(BJ)": 0.98}, "band_edges_from_the_vacuum_eV": {"r²SCAN+rVV10": {"highest_filled": -5.06, "lowest_empty": -4.41}, "HSE06-D3(BJ)": {"highest_filled": -5.13, "lowest_empty": -4.16}}, "dipole_e_Å": -0.13}, {"state": "the path's start", "is": "a minimum", "energy_eV": 0.0, "lengths_Å": {"H146–Ge7": 3.48, "B145–H146": 1.19}}, {"state": "the saddle", "is": "a saddle", "energy_eV": 1.9, "lengths_Å": {"H146–Ge7": 1.69, "B145–H146": 1.86}, "angles_deg": {"B145–H146–Ge7": 104}, "imaginary_wavenumber_per_cm": 884, "stiff_vibrations_per_cm": [1416], "bonded_neighbours_Å": {"Ge7": "H146 1.69, Ge23 2.46, Ge8 2.55, Ge19 2.65", "B145": "Ge11 2.00, Ge12 2.09, Ge23 2.18", "H146": "Ge7 1.69"}, "loewdin_charges_e": {"Ge7": 0.09, "B145": -0.38, "H146": 0.0, "mean of all atoms": 0.03}, "gap_eV": {"r²SCAN+rVV10": 0.71, "HSE06-D3(BJ)": 1.05}, "dipole_e_Å": -0.13, "other_bonds_since_the_reactants": "Ge12–Ge39 and Ge23–B145 formed"}, {"state": "the path's end", "is": "a minimum", "energy_eV": 0.35, "lengths_Å": {"H146–Ge7": 1.55, "B145–H146": 4.4}, "stiff_vibrations_per_cm": [2015], "bonded_neighbours_Å": {"Ge7": "H146 1.55, Ge23 2.49, Ge19 2.49, Ge8 2.58", "B145": "Ge11 1.95, Ge12 2.04, Ge27 2.27, Ge23 2.33", "H146": "Ge7 1.55"}, "loewdin_charges_e": {"Ge7": 0.06, "B145": -0.52, "H146": -0.03, "mean of all atoms": 0.03}, "gap_eV": {"r²SCAN+rVV10": 0.73, "HSE06-D3(BJ)": 1.07}, "dipole_e_Å": -0.09, "other_bonds_since_the_reactants": "Ge23–B145 and Ge27–B145 formed"}]}, "structures": {"about": "Positions in Å of the reacting groups and the atoms that hold them, with the vacuum along +z. The slab is periodic in its plane, so two bonded atoms may be printed a cell apart. The minima and saddles are r²SCAN+rVV10's.", "the path's start": "Ge7 9.04 3.97 14.95; Ge8 11.44 4.01 15.75; Ge11 8.46 8.01 15.49; Ge12 11.59 8.04 15.36; Ge19 8.10 1.87 14.14; Ge23 8.04 6.03 14.10; Ge27 8.12 9.98 14.08; B145 10.09 7.43 16.47; H146 10.06 6.46 17.16", "the saddle": "Ge7 9.09 4.26 15.29; Ge8 11.58 3.87 15.72; Ge11 7.26 7.90 15.66; Ge12 11.00 7.57 14.91; Ge19 8.11 2.00 14.30; Ge23 8.22 6.02 13.80; Ge27 7.96 9.86 14.16; B145 9.07 7.05 15.53; H146 8.85 5.46 16.46", "the path's end": "Ge7 8.80 4.04 15.37; Ge8 11.35 4.01 15.80; Ge11 7.35 7.93 15.92; Ge12 11.10 7.98 14.78; Ge19 8.12 1.98 14.16; Ge23 8.11 6.06 14.10; Ge27 8.10 9.83 14.07; B145 9.07 7.99 14.98; H146 8.09 4.08 16.74"}, "run_times": ["relaxations with the learned potential PET-MAD and D3(BJ) (146 atoms): 36 s on 8 vCPUs (AMD EPYC).", "r²SCAN+rVV10 relaxation in our DFT code, with the learned potential PET-MAD choosing the steps, 5 runs (146 atoms): 129 to 499 s each on 16 vCPUs (AMD EPYC, Intel Xeon).", "r²SCAN+rVV10 single point in our DFT code, with a search for lower electronic states, 8 runs (146 atoms): 251 to 1,550 s each on 16 vCPUs (AMD EPYC, Intel Xeon).", "search for the step's paths with the learned potential PET-MAD and D3(BJ) (146 atoms): 1,024 s on 16 vCPUs (AMD EPYC).", "r²SCAN+rVV10 search for saddles and their ends in our DFT code, with the learned potential PET-MAD choosing the steps (146 atoms): 1,629 s on 16 vCPUs (AMD EPYC).", "rev-vdW-DF2 single point in our DFT code, with a search for lower electronic states (146 atoms): 219 s on 16 vCPUs (AMD EPYC).", "RPBE single point in our DFT code, with a search for lower electronic states (146 atoms): 202 s on 16 vCPUs (AMD EPYC).", "HSE06-D3(BJ) single point in our DFT code, with a search for lower electronic states (146 atoms): 42 s on one H100.", "rev-vdW-DF2 single points on 2 structures in our DFT code, with a search for lower electronic states (146 atoms): 470 s on 16 vCPUs (AMD EPYC).", "RPBE single points on 2 structures in our DFT code, with a search for lower electronic states (146 atoms): 1,275 s on 16 vCPUs (Intel Xeon).", "HSE06-D3(BJ) single points on 2 structures in our DFT code, with a search for lower electronic states (146 atoms): 77 s on one H100.", "r²SCAN+rVV10 force constants by finite differences in our DFT code, 3 runs (146 atoms): 1,514 to 1,939 s each on 16 vCPUs (AMD EPYC).", "search for the lowest product with the learned potential PET-MAD and D3(BJ) (146 atoms): 553 s on 16 vCPUs (AMD EPYC)."]}